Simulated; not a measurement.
{"material": "amorphous SiO₂/largely crystalline HfO₂ with an oxide layer of 75% La and 25% Al", "family": "dipole layers between amorphous silica and largely crystalline hafnia", "design": {"dopant": "La", "codopant": "Al", "share": 25}, "added_cations_1e14_per_cm2": {"Al": 1.81, "La": 5.44}, "method": "Learned potentials made this structure. NEP89 quenched the two films, and PET-MAD relaxed them, and then, with every mass set to 25 u, melted the middle of the stack at 5000 K, held it at 3200 K for 4.5 ps, cooled it to 1400 K in 9 ps and then to 100 K, and relaxed it. r²SCAN at 500 eV (PAW, Γ point, dipole correction) then relaxed it for up to 12 steps, towards 0.12 eV/Å. Atoms tagged 0 stayed where the potentials put them, and those tagged 2 moved as one body. The undoped stacks' and crystalline oxides' values were calculated beforehand in the DFT code, with the same PAW files. A threshold shift is the vacuum step of a blank, which is the same stack with a layer of HfO₂, less this stack's.", "check_against_measurements": "This method missed its check: for six elements, differences between mean shifts were 0.32 V off, where 0.25 was allowed and predicting no change gives 0.44. That supports a large change's direction, and not its size. The other quantities are unchecked. Measured with Al alone, in other stacks: +40 mV for each 10¹⁴/cm² (Suarez-Segovia et al., IEEE Electron Device Letters), and +0.12 V for 0.56 nm of its oxide (Zheng et al., IEEE Transactions on Electron Devices, 2022).", "limits": "There is no silicon channel, gate metal or fixed charge, and the layer was put at the interface by hand. The potentials have no explicit long-range electrostatics. PET-MAD's energies favour large dipoles more than r²SCAN's do, so it probably exaggerates differences between layers. The slab's free faces can set its gap. The melt's height is fixed by an assumed volume for each oxide, which the added thickness mostly repeats.", "note": "This is one small glass. Its step scatters from glass to glass by 0.6 to 1.2 V, depending on the layer, so only the mean of many is a prediction. A state's shares are as the DFT code divides it among the atoms, and another division would give other shares.", "zero_of_the_shifts": "The blank only adds HfO₂ to HfO₂, which should shift nothing, yet its vacuum step lies 0.26 ± 0.05 V from that of the stack with no layer, for an unknown cause. So the zero of these shifts is unsure by about that much, and those from the blank were mostly more negative than the measured ones.", "threshold_shift_of_all_cells_V": {"mean": -0.486, "standard_error": 0.073, "cells": 128, "mean_from_the_stack_with_no_layer": -0.221}, "r2SCAN": {"vacuum_step_hafnia_less_silica_eV": -1.06, "slab_gap_eV": 4.387, "highest_filled_state_shares": {"O": 0.94, "Si": 0.0, "Hf": 0.05, "Al": 0.0, "La": 0.0}, "lowest_empty_state_shares": {"O": 0.39, "Si": 0.0, "Hf": 0.61, "Al": 0.0, "La": 0.0}, "threshold_shift_V": 0.11, "largest_force_left_eV_per_angstrom": 0.072, "dopants": {"Al": {"effective_coordination_number": 3.94, "oxygen_bond_angstrom": 1.762, "share_of_its_oxygens_on_Si": 0.25, "share_of_its_oxygens_on_Hf": 0.5}, "La": {"effective_coordination_number": 5.33, "oxygen_bond_angstrom": 2.447, "share_of_its_oxygens_on_Si": 0.41, "share_of_its_oxygens_on_Hf": 0.59}}, "Si_O_Si_bridges": 43, "oxygens_on_one_Si": 10, "O_O_bonds": 0}, "structure_from_the_learned_potentials": {"cell_angstrom": [10.5, 10.5, 29.0], "elements": "O O O O Si O O Si O O O Si O O Si O O Si O O O O O O O O O O Si O Si O Si O O Si O Si O O O O Si O Si O O Si O O Si Si Si O O Si O O O O O Si Si O Si Si O Si Si Si O O O O O O O O O O Hf Hf Hf Hf Hf O Hf O O Hf Hf O O O O O O O O Hf O O O Hf Hf O Hf O O Hf Hf O Hf O O Hf O O O O O O Hf O O Hf Hf Hf O O Hf Hf Hf O Hf O O O O O O O O O O O O O Al O La O O Al La O O La O La O La La O", "tags": "01000010101100001000110010110110011101110110101010101000111111100011011021212121222121112212122222112212122111122221211112211211211122221111122111111111111111111111", "positions_angstrom": [[1.927, 1.31, 7.6], [9.71, 8.756, 12.168], [3.949, 4.829, 5.829], [0.362, 1.265, 5.479], [1.901, 1.433, 5.967], [4.692, 8.739, 5.345], [4.105, 6.824, 15.384], [2.369, 4.428, 5.959], [3.356, 0.843, 11.138], [0.579, 6.617, 7.403], [1.14, 6.718, 11.868], [5.147, 5.19, 11.681], [9.398, 4.539, 7.18], [5.057, 4.369, 8.03], [8.849, 8.543, 6.025], [2.846, 0.21, 5.453], [1.099, 0.966, 12.567], [0.757, 1.27, 8.717], [10.086, 7.746, 5.303], [2.122, 8.178, 5.824], [1.082, 0.189, 9.86], [9.428, 3.385, 11.353], [7.41, 8.107, 5.392], [7.438, 3.297, 8.405], [5.006, 2.403, 9.584], [5.612, 6.641, 6.638], [5.203, 8.0, 9.636], [5.957, 6.627, 11.804], [5.364, 5.053, 6.599], [1.344, 4.122, 11.588], [6.954, 1.509, 13.044], [6.166, 9.104, 7.463], [8.04, 3.655, 6.928], [5.221, 10.46, 9.539], [0.031, 5.102, 9.503], [8.944, 8.298, 9.214], [9.86, 1.13, 7.912], [1.831, 0.278, 11.31], [6.295, 0.907, 14.389], [0.746, 2.656, 9.517], [2.357, 2.89, 5.405], [8.666, 9.758, 9.971], [4.227, 8.429, 15.584], [6.804, 4.389, 6.118], [4.86, 1.141, 10.567], [1.598, 4.3, 7.414], [6.953, 8.923, 11.686], [5.981, 8.136, 6.155], [8.276, 0.463, 12.579], [1.528, 5.65, 5.204], [6.427, 7.712, 10.696], [9.491, 1.085, 6.325], [5.964, 3.623, 9.134], [8.904, 10.156, 5.873], [3.611, 9.394, 7.651], [0.962, 7.053, 5.886], [7.711, 2.886, 13.425], [10.429, 7.925, 9.816], [7.769, 7.324, 9.821], [1.752, 9.145, 11.671], [6.029, 4.528, 10.47], [8.409, 9.648, 11.595], [2.157, 5.436, 12.107], [8.875, 8.168, 7.599], [4.966, 9.235, 8.542], [0.256, 5.11, 7.918], [3.58, 5.534, 11.313], [0.172, 3.806, 10.481], [3.306, 9.262, 6.051], [0.51, 8.103, 11.324], [5.901, 1.379, 11.791], [8.444, 2.309, 6.105], [2.556, 6.525, 23.734], [2.498, 0.229, 20.091], [2.552, 1.276, 23.737], [4.374, 5.354, 18.195], [6.054, 8.965, 23.792], [9.416, 7.922, 20.027], [4.301, 1.315, 21.782], [9.936, 1.958, 15.717], [9.554, 5.154, 22.262], [4.304, 2.568, 23.366], [0.805, 7.817, 23.364], [0.762, 1.648, 19.674], [7.803, 7.818, 23.364], [2.516, 2.848, 19.884], [0.591, 6.571, 19.667], [5.607, 8.877, 16.401], [7.803, 1.318, 21.782], [0.804, 2.567, 23.365], [2.561, 9.603, 18.314], [2.554, 8.965, 23.796], [9.581, 0.119, 20.026], [0.806, 4.039, 21.976], [0.8, 1.316, 21.78], [2.554, 3.716, 23.794], [9.553, 6.522, 23.734], [7.801, 6.567, 21.779], [9.885, 9.189, 16.233], [2.555, 4.276, 18.248], [6.052, 6.524, 23.734], [9.554, 3.713, 23.787], [6.124, 5.334, 20.156], [2.556, 10.404, 22.267], [9.7, 9.194, 18.428], [6.054, 1.275, 23.737], [6.054, 5.154, 22.263], [1.119, 2.738, 17.814], [9.549, 5.308, 20.133], [7.951, 6.49, 19.562], [5.793, 9.42, 18.458], [7.804, 9.29, 21.976], [6.054, 10.404, 22.267], [9.554, 8.962, 23.788], [6.054, 3.716, 23.791], [7.784, 1.429, 19.544], [4.302, 6.565, 21.777], [9.133, 7.216, 17.766], [3.964, 8.365, 19.027], [0.854, 5.404, 18.054], [5.987, 2.639, 19.819], [4.304, 4.038, 21.977], [4.304, 7.816, 23.364], [6.342, 7.734, 19.34], [4.283, 0.293, 18.132], [7.804, 2.568, 23.365], [9.726, 7.049, 15.842], [6.02, 3.943, 18.172], [4.304, 9.288, 21.978], [2.552, 5.702, 20.04], [4.212, 1.668, 19.661], [4.528, 6.577, 19.713], [9.556, 10.403, 22.265], [0.808, 9.29, 21.978], [2.554, 5.153, 22.264], [7.803, 4.04, 21.975], [6.053, 0.108, 20.097], [5.891, 3.976, 16.072], [7.563, 5.213, 18.012], [1.1, 8.296, 18.741], [2.919, 8.928, 16.482], [9.554, 1.271, 23.737], [0.803, 6.564, 21.78], [9.505, 2.581, 19.569], [7.489, 2.446, 17.837], [5.276, 4.442, 13.093], [4.158, 2.832, 17.856], [7.75, 10.098, 18.046], [0.863, 1.488, 16.58], [8.069, 7.586, 14.874], [7.701, 9.813, 15.44], [2.202, 1.139, 15.538], [2.383, 5.154, 13.655], [2.549, 5.95, 15.204], [4.12, 2.711, 15.428], [0.758, 0.285, 17.976], [2.695, 4.457, 16.18], [6.931, 5.255, 14.537], [9.242, 5.103, 15.35], [9.423, 3.844, 17.413], [1.162, 7.104, 15.205], [10.072, 2.747, 13.428], [1.704, 9.58, 14.42], [3.887, 9.207, 14.211]]}, "structure_after_r2SCAN": {"cell_angstrom": [10.5, 10.5, 29.0], "elements": "O O O O Si O O Si O O O Si O O Si O O Si O O O O O O O O O O Si O Si O Si O O Si O Si O O O O Si O Si O O Si O O Si Si Si O O Si O O O O O Si Si O Si Si O Si Si Si O O O O O O O O O O Hf Hf Hf Hf Hf O Hf O O Hf Hf O O O O O O O O Hf O O O Hf Hf O Hf O O Hf Hf O Hf O O Hf O O O O O O Hf O O Hf Hf Hf O O Hf Hf Hf O Hf O O O O O O O O O O O O O Al O La O O Al La O O La O La O La La O", "tags": "01000010101100001000110010110110011101110110101010101000111111100011011021212121222121112212122222112212122111122221211112211211211122221111122111111111111111111111", "positions_angstrom": [[1.927, 1.31, 7.6], [9.742, 8.677, 12.129], [3.949, 4.829, 5.829], [0.362, 1.265, 5.479], [1.901, 1.433, 5.967], [4.692, 8.739, 5.345], [4.222, 6.509, 15.157], [2.369, 4.428, 5.959], [3.356, 0.806, 11.083], [0.579, 6.617, 7.403], [1.165, 6.656, 11.792], [5.102, 5.117, 11.588], [9.398, 4.539, 7.18], [5.057, 4.369, 8.03], [8.849, 8.543, 6.025], [2.846, 0.21, 5.453], [1.104, 0.869, 12.521], [0.757, 1.27, 8.717], [10.086, 7.746, 5.303], [2.122, 8.178, 5.824], [1.062, 0.165, 9.826], [9.342, 3.302, 11.264], [7.41, 8.107, 5.392], [7.438, 3.297, 8.405], [4.989, 2.402, 9.566], [5.612, 6.641, 6.638], [5.17, 7.999, 9.631], [5.864, 6.572, 11.766], [5.364, 5.053, 6.599], [1.254, 4.062, 11.527], [6.949, 1.4, 12.997], [6.166, 9.104, 7.463], [8.04, 3.655, 6.928], [5.267, 10.462, 9.508], [-0.017, 5.092, 9.491], [8.906, 8.249, 9.203], [9.86, 1.13, 7.912], [1.836, 0.224, 11.258], [6.25, 0.763, 14.3], [0.738, 2.666, 9.467], [2.357, 2.89, 5.405], [8.643, 9.704, 9.961], [4.291, 8.124, 15.265], [6.804, 4.389, 6.118], [4.859, 1.125, 10.528], [1.598, 4.3, 7.414], [6.97, 8.819, 11.702], [5.981, 8.136, 6.155], [8.263, 0.342, 12.579], [1.528, 5.65, 5.204], [6.385, 7.656, 10.685], [9.491, 1.085, 6.325], [5.968, 3.603, 9.113], [8.904, 10.156, 5.873], [3.611, 9.394, 7.651], [0.962, 7.053, 5.886], [7.678, 2.78, 13.37], [10.399, 7.862, 9.764], [7.722, 7.274, 9.788], [1.773, 9.071, 11.544], [6.077, 4.518, 10.423], [8.418, 9.554, 11.576], [2.154, 5.337, 11.967], [8.875, 8.168, 7.599], [4.966, 9.235, 8.542], [0.256, 5.11, 7.918], [3.55, 5.409, 11.121], [0.086, 3.765, 10.427], [3.306, 9.262, 6.051], [0.524, 8.031, 11.242], [5.906, 1.327, 11.743], [8.444, 2.309, 6.105], [2.578, 6.137, 23.397], [2.522, -0.136, 19.771], [2.574, 0.887, 23.4], [4.397, 5.021, 17.88], [6.075, 8.577, 23.456], [9.428, 7.568, 19.709], [4.322, 0.927, 21.446], [9.966, 1.663, 15.485], [9.576, 4.766, 21.926], [4.326, 2.18, 23.03], [0.827, 7.429, 23.028], [0.799, 1.294, 19.373], [7.824, 7.43, 23.028], [2.545, 2.487, 19.613], [0.61, 6.223, 19.331], [5.671, 8.595, 16.06], [7.825, 0.93, 21.445], [0.826, 2.179, 23.029], [2.592, 9.256, 18.004], [2.576, 8.577, 23.46], [9.611, -0.256, 19.71], [0.827, 3.651, 21.64], [0.822, 0.928, 21.444], [2.576, 3.328, 23.458], [9.574, 6.134, 23.398], [7.823, 6.179, 21.443], [9.939, 8.866, 15.927], [2.596, 3.932, 17.966], [6.074, 6.136, 23.398], [9.576, 3.325, 23.451], [6.152, 4.962, 19.816], [2.578, 10.016, 21.931], [9.736, 8.85, 18.127], [6.075, 0.887, 23.4], [6.075, 4.766, 21.927], [1.146, 2.406, 17.55], [9.562, 4.94, 19.77], [7.968, 6.142, 19.225], [5.82, 9.066, 18.132], [7.825, 8.902, 21.64], [6.076, 10.016, 21.93], [9.576, 8.574, 23.451], [6.076, 3.328, 23.455], [7.808, 1.06, 19.225], [4.323, 6.177, 21.441], [9.204, 6.846, 17.464], [3.994, 8.022, 18.711], [0.895, 5.07, 17.724], [6.02, 2.26, 19.533], [4.325, 3.65, 21.64], [4.325, 7.428, 23.028], [6.359, 7.364, 18.984], [4.319, -0.058, 17.815], [7.826, 2.18, 23.028], [9.792, 6.726, 15.549], [6.037, 3.593, 17.895], [4.326, 8.9, 21.641], [2.573, 5.34, 19.714], [4.24, 1.307, 19.346], [4.56, 6.234, 19.386], [9.577, 10.015, 21.928], [0.829, 8.902, 21.641], [2.576, 4.765, 21.928], [7.825, 3.652, 21.639], [6.088, -0.277, 19.771], [5.877, 3.63, 15.832], [7.552, 4.906, 17.638], [1.131, 7.952, 18.431], [2.995, 8.592, 16.185], [9.576, 0.883, 23.401], [0.825, 6.176, 21.443], [9.531, 2.205, 19.286], [7.53, 2.127, 17.558], [5.213, 4.301, 12.955], [4.187, 2.491, 17.601], [7.784, 9.754, 17.716], [0.895, 1.172, 16.324], [8.118, 7.274, 14.611], [7.756, 9.529, 15.144], [2.249, 0.803, 15.33], [2.455, 4.978, 13.468], [2.639, 5.671, 15.033], [4.172, 2.344, 15.109], [0.783, -0.06, 17.671], [2.728, 4.127, 15.915], [6.882, 5.056, 14.41], [9.345, 4.774, 15.033], [9.456, 3.539, 17.196], [1.244, 6.817, 15.011], [10.061, 2.765, 13.382], [1.701, 9.285, 14.216], [3.909, 8.87, 13.894]]}, "run_times": ["melt and quench of 2 cells with the learned potential PET-MAD, 64 runs (164 atoms): 2,437 to 4,564 s each on 4 vCPUs (AMD EPYC, Intel Xeon).", "r²SCAN relaxation, 128 runs (164 atoms): 139 to 1,220 s each on 16 vCPUs (AMD EPYC, Intel Xeon).", "HSE06 single point, 4 runs (164 atoms): 522 to 1,167 s each on 16 vCPUs (AMD EPYC, Intel Xeon)."]}